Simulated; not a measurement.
{"formula": "Co2RuIr9", "space_group": "P4/mmm", "property": "electric field gradients and quadrupole couplings", "method": {"name": "r²SCAN", "program": "dft", "known_error": "In our tests on 74 crystals, none a known magnet or with a U, 83 quadrupole couplings lay typically 10% from the measured ones, but small ones can be far off, and in four salts with nearly degenerate d orbitals Fe's Mössbauer splittings were mostly 1.6 to 3 times too large."}, "notes": ["Spin–orbit coupling is left out, which can move the gradients at and beside Ir. In our tests it moved some heavy elements' by next to nothing, and Bi's in Bi₂Se₃ by over half.", "The gradients are those of the magnetic state, whose order, uneven filling of the orbitals or slight distortion can give a site a gradient or an asymmetry that the structure's symmetry forbids. An NQR line leaves out the hyperfine field of that order, which would split it.", "The remaining notes are on the crystal's structure and ground state.", "r²SCAN puts the magnetic metals Cr, Fe and Co too low in energy beside many of their compounds, so one that has been made can seem unstable, most of all where that element is among its competing phases.", "r²SCAN can give a metal moments that are too large, or that the real one lacks, and can choose the wrong order."], "caution": "Some of these results are doubtful; see the notes after them.", "structure": {"cell": {"a": 3.798, "c": 11.404}, "sites": [["Co", "2g", 0, 0, 0.3383], ["Ru", "1a", 0, 0, 0], ["Ir", "1c", 0.5, 0.5, 0], ["Ir", "2e", 0, 0.5, 0.5], ["Ir", "2h", 0.5, 0.5, 0.3334], ["Ir", "4i", 0, 0.5, 0.1673]], "relaxed_in": "r²SCAN", "starting_structure": "a calculated one from the Alexandria database"}, "values": {"sites": null}, "ground_state": {"method": "r²SCAN", "program": "dft", "energy_above_hull_meV_per_atom": 26, "magnetic_order": "antiferromagnetic"}, "notes_on_the_results": {"notes": ["The gradients are for atoms at rest. Vzz is the tensor's principal value of largest size, in 10²¹ V/m², and η its asymmetry. C_Q is the size of eQVzz/h, for ¹⁹¹Ir, which has spin 3/2 and Q = +816 mb (Stone, IAEA, INDC(NDS)-0833, 2021). A site's number counts its element's sites in the structure's order. None is given as a value, since a gradient at Ir didn't settle.", "The gradient at Ir1 didn't settle, since its Vzz of about −1.20 changes by 0.47 on a coarser mesh of k-points.", "At Ir2, Vzz = −11.9 to −8.8 at right angles to c and η = 0.12 to 0.17, so ¹⁹¹Ir has C_Q = 174 to 235 MHz and its NQR line at 87 to 118 MHz.", "At Ir3, Vzz = −9.23 along c and η = 0.08, so ¹⁹¹Ir has C_Q = 182 MHz and its NQR line at 91.2 MHz.", "At Ir4, Vzz = −5.96 to −5.26 at right angles to c and η = 0.06 to 0.14, so ¹⁹¹Ir has C_Q = 104 to 118 MHz and its NQR line at 52.1 to 58.9 MHz.", "By Löwdin's projections, Ir2's d orbitals hold 7.92 electrons, and dxy + dx²−y² − (dxz + dyz)/2 − dz² is +0.03, with z along the axis of Vzz; Ir3's d orbitals hold 7.92 electrons, and dxy + dx²−y² − (dxz + dyz)/2 − dz² is +0.07, with z along the axis of Vzz; Ir4's d orbitals hold 7.88 electrons, and dxy + dx²−y² − (dxz + dyz)/2 − dz² is +0.04, with z along the axis of Vzz. These counts move charge from anions to cations, so they compare only between sites with like neighbours, and to about 0.03 electron. A positive imbalance makes Vzz more positive, but uneven p orbitals, which aren't counted, often outweigh it.", "Vzz at other sites: Co +1.02, Ru −0.62.", "At another element's site that isn't called unsure, a coarser mesh of k-points may change the gradient by up to a quarter, or by 0.04 × 10²¹ V/m² where it is small."]}, "run_times": {"this_property": ["r²SCAN single point with electric field gradients (24 atoms, 576 k-points, spin-polarised, 800 eV cutoff): 7.4 min on 32 vCPUs (AMD EPYC).", "r²SCAN single point with electric field gradients (24 atoms, 320 k-points, spin-polarised, 800 eV cutoff): 6.7 min on 16 vCPUs (AMD EPYC).", "r²SCAN single point (24 atoms, 400 k-points, spin-polarised): 2.3 min on 16 vCPUs (AMD EPYC).", "Together these used 6.3 vCPU-hours."]}}